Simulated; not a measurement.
{"formula": "LiScO2", "space_group": "I4_1/amd", "property": "point defect", "of": {"defect": "Cl on O's site"}, "method": {"name": "HSE06 supercell at one k-point, with the atoms held where r²SCAN left them after a search in PBEsol, and corrected for its size", "program": "VASP 6.6.1, with our DFT code for the band gap and the permittivities, and pydefect 0.10.1 for the correction"}, "notes": ["Charges from +1 to −1 were calculated, in a supercell of 96 atoms whose images lie 10.0 Å apart. There, at one mean-value k-point, away from Γ, VASP relaxed eleven defect structures with PBEsol, and then, with r²SCAN, the best at each charge that the defect held. A relaxation stops, often at its first step in the second functional, once it is predicted to gain under 4 meV more in the first or 8 meV in the second, and that gain is counted. One that runs out of steps may have up to 50 meV left. The size correction (after Kumagai and Oba) uses a static permittivity of 17 to 35 by axis.", "Only the nearest neighbours are listed, so longer bonds may be left out.", "The remaining notes are on the crystal's structure and ground state.", "The gap in r²SCAN is typically 20 to 30% too narrow, by our tests."], "caution": "Some of these results are doubtful; see the notes after them.", "values": {"host_band_gap_eV": 5.75, "stable_charges": [1, 0], "further_charges_may_be_stable": true, "transition_levels": [{"charges": "+1/0", "above_valence_band_eV": null, "below_conduction_band_eV": null}]}, "structure": {"origin_choice": 2, "cell": {"a": 4.18, "c": 9.277}, "sites": [["Li", "4a", 0, 0.75, 0.125], ["Sc", "4b", 0, 0.25, 0.375], ["O", "8e", 0, 0.25, 0.1461]], "relaxed_in": "r²SCAN", "starting_structure": "a calculated one from the Materials Project"}, "ground_state": {"method": "r²SCAN", "program": "our DFT code", "energy_above_hull_meV_per_atom": 0, "magnetic_order": "none"}, "notes_on_the_results": {"notes": ["VASP then ran HSE06 on two of the defect's structures and on the perfect cell, with the atoms held. Those are the states that were stable in r²SCAN or might become so, and the hybrid hasn't tested any other charge. The valence-band top is the perfect cell's highest level, moved by r²SCAN's step from its k-point to the true top, and the gap of 5.8 eV is HSE06's by our DFT code.", "As the Fermi level rises through the gap, the defect's charge goes from +1 to 0. (+1/0) isn't settled: at a charge of 0, the study in r²SCAN, with self-interaction taken out, traps its electron, and the hybrid binds it less than that study does, and by under 0.6 eV if at all, on a structure from that study. It isn't known whether the defect can turn negative.", "Counting from the valence-band top, the study from r²SCAN's energies, in the same gap, has (+1/0) at 5.21 eV. That study's energy at a charge of 0 isn't plain r²SCAN's, whose self-interaction tends to spread a carrier. The trapped electron's energy is taken from its orbital, as calculated in the same structure without that carrier.", "At a charge of +1, it has 3 Li at 2.30 to 2.46 Å and 3 Sc at 2.38 to 2.59 Å, where O had 3 Li at 2.10 to 2.52 Å and 3 Sc at 2.11 Å, and lies 0.3 Å off the site.", "With self-interaction taken out, the study in r²SCAN traps an electron 0.55 eV from the conduction-band bottom, at a charge of 0. Methods can differ by half an eV or more on such a carrier, even on one structure.", "At a charge of −1 the extra electrons spread widely from each of the search's usual starting structures that settled in PBEsol, whose conduction band lies too low. So four distorted starting structures were relaxed again at a k-point where that band lies 0.10 eV higher. The lowest structure that kept those electrons localised gave no such state back at the usual k-point, with its atoms held. A DX centre isn't ruled out.", "These further numbers aren't settled. A state at a charge of 0 isn't counted, since a carrier is bound less than in r²SCAN with its self-interaction taken out. If it is counted, then by HSE06's own states, at +1 and 0, (+1/0) lies 0.10 eV below the conduction-band bottom.", "No starting structure put a second electron into the first one's distortion, so a state with two may lie lower than any here, which would deepen its level or add one.", "HSE06 often makes so wide a gap too narrow, by a few tenths of an eV or, in the widest, by over 2 eV, so levels may lie further from one edge or both than is given, and one just inside the true gap may be missed.", "The remaining notes are on the crystal's structure and ground state.", "Learned potentials relaxed some other structures of this formula and put them higher, and DFT didn't calculate them, so one may still be lower."], "on_the_method": {"known_error": "Twenty donors' levels were 0.13 eV from measured ones on average, but the eight deeper than 0.1 eV were 0.3 off and the worst 1.2."}}, "run_times": {"this_property": ["Our DFT code, r²SCAN single point (8 atoms, 128 k-points): 4 s on 4 vCPUs (Intel Xeon 6975P-C).", "Our DFT code, HSE06 single point with band energies (8 atoms, 75 k-points, bands at 2 k-points): 14 s on 16 vCPUs (Intel Xeon).", "Our DFT code, r²SCAN single point with band energies (8 atoms, 245 k-points, bands at 4 k-points): 10 s on 4 vCPUs (Intel Xeon).", "Our DFT code, r²SCAN DFPT Γ-point phonons, permittivity and Born charges with their ground state (8 atoms, 128 k-points, further k-points of its own for the field's response): 22 s on 4 vCPUs (AMD EPYC).", "pydefect, finite-size charge corrections, 18 runs: 2 to 10 s each on 4 vCPUs (AMD EPYC), summing to 68 s.", "Its runs, timed or not, include those on the perfect crystal, and the semilocal search for the defect's structures."]}}